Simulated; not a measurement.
{"formula": "ZrPtAl", "space_group": "P-62c", "property": "phonon-limited electrical resistivity", "method": {"name": "Harmonic phonons and their coupling to the electrons by linear response in PBEsol, with spin–orbit coupling, and then the Boltzmann equation, whose result our own script scales to the converged plasma energy", "program": "dft", "known_error": "In our tests on 16 heavy metals it gave 0.6 to 1.3 times the measured resistivities, and typically 0.85 times."}, "notes": ["The mesh of phonons stands for a supercell 14 Å wide. The electrons' smearing of 0.4 eV, with which the phonons were calculated, can hide a weak charge-density wave. For the sums over the Fermi surface, the phonons and their coupling were interpolated onto a much denser mesh.", "The resistivity that is given without an axis is the inverse of the conductivity's mean over directions, the mean free path is a mean too, and the plasma energy a root mean square.", "The mean free path isn't scaled to the converged plasma energy, and its convergence with the mesh for the Fermi surface wasn't checked. With an eighth of the points on the mesh for the Fermi surface, the resistivity comes out within 1%, and the wire's differs by under 1%. The full mesh's density of states is within 3% of the converged one. The phonons' own mesh wasn't refined.", "In our tests on 19 superconductors, which were without spin–orbit coupling, λ in PBEsol missed the value inferred from experiment by a factor of 1.4 on average.", "It's in PBEsol since we don't run r²SCAN's linear response with spin–orbit coupling."], "caution": "Some of these results are doubtful; see the notes after them.", "structure": {"cell": {"a": 7.119, "c": 7.27}, "sites": [["Zr", "6h", 0.0186, 0.4133, 0.25], ["Pt", "2b", 0, 0, 0.25], ["Pt", "4f", "1/3", "2/3", 0.5265], ["Al", "6g", 0.743, 0, 0]], "relaxed_in": "r²SCAN", "starting_structure": "a calculated one from the Materials Project"}, "values": {"resistivity_300K_microohm_cm": 150, "resistivity_by_axis_300K_microohm_cm": {"a": 420, "c": 68}, "resistivity_rise_300K_percent_per_K": 0.36, "resistivity_77K_microohm_cm": 28, "resistivity_of_8nm_wire_along_best_of_three_axes_300K_microohm_cm": 79, "current_weighted_mean_free_path_300K_nm": 2.7, "drude_lifetime_300K_fs": 9.9, "electronic_thermal_conductivity_by_wiedemann_franz_300K_W_per_m_K": 4.7, "plasma_energy_eV": 1.8, "plasma_energy_by_axis_eV": {"a": 1.1, "c": 2.7}, "root_mean_square_fermi_speed_1e6_m_per_s": 0.22, "states_of_both_spins_at_fermi_level_per_eV_per_atom": 0.43, "electron_phonon_coupling_lambda": 0.42, "transport_electron_phonon_coupling": 0.41, "phonon_energy_below_which_half_of_the_transport_coupling_lies_meV": 13, "phonon_energy_below_which_half_of_the_resistivity_at_77K_lies_meV": 11}, "ground_state": {"method": "r²SCAN", "program": "dft", "energy_above_hull_meV_per_atom": 0, "magnetic_order": "none"}, "notes_on_the_results": {"notes": ["The values aren't for the structure given, but for the one to which it relaxes again in PBEsol without spin–orbit coupling, where its volume is 1.8% smaller.", "The density of states is averaged over much less than 0.1 eV, and a mean over that range differs from it.", "In μΩ cm, the resistivity is 1207 times the transport coupling, λ_tr, over the square of the plasma energy in eV, times 0.97 for how fully 300 K excites the phonons, and times 1.03 for the rest: the current favours the states that scatter least, and the bands change within kT of the Fermi level. The rise with temperature and the value at 77 K are by Ziman's formula, which at 77 K lay 10 to 80% above the full Boltzmann equation in our tests.", "The mean free path is so short that a real crystal's resistivity would begin to saturate, below the value given. The wire is a square one along c, the best of three directions at right angles, whose walls scatter every electron diffusely. Wires in other directions may differ: in our two tests on cubic metals, they gave up to 7% more in NiAl, and about twice as much in ReO₃.", "The remaining notes are on the crystal's structure and ground state.", "Spin–orbit coupling takes the ground state's density of states at the Fermi level from 0.64 to 0.47 per eV per atom. So large a change may come from a sharp peak, and is then unreliable."]}, "run_times": {"this_property": ["PBEsol single point, 2 runs (18 atoms): 16 s (4×4×4 k-mesh) and 47 s (7×7×7 k-mesh) on 4 vCPUs (Intel Xeon).", "PBEsol relaxation (18 atoms, 135 k-points, 6 steps): 13 s on 16 vCPUs (Intel Xeon).", "PBEsol+SOC DFPT electron–phonon coupling with its ground state, Boltzmann resistivity and Eliashberg equations (18 atoms, 4×4×4 k-mesh, 2×2×2 q-mesh, 12×12×12 fine k- and q-mesh): 59 min on 60 vCPUs (Intel Xeon).", "Together these used 60 vCPU-hours."]}}